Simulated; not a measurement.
{"formula": "Fe3B", "space_group": "Pnma", "property": "core-level shift in X-ray photoemission", "of": {"line": "B 1s", "reference": "ZrB₂, in space group 191"}, "method": {"name": "r²SCAN without spin–orbit coupling, with a core electron lifted to the Fermi level on one atom in a supercell of 64 atoms, and the valence electrons relaxed (ΔSCF). Our own script subtracts the reference crystal's result", "program": "VASP 6.6.1", "known_error": "Our only tests on magnets were ten lines of Fe, Co, Ni, NiO, Co₃Sn₂S₂, CuBi₂O₄ and VN (to which r²SCAN gives moments), of which divalent Cu's lay 1.5 eV below the measured one, and the others from 0.7 below to 0.4 above, while in ionic oxides without moments most lines were about 1 eV too high."}, "notes": ["The spins were started in the crystal's ferromagnetic order. The reference, ZrB₂, is calculated with no moments allowed, so any shift includes what the moments themselves do.", "A positive shift is a higher binding energy than the reference's. The initial-state part is from the level's depth in the ground state, and the screening part is positive where the hole is screened less well than in the reference. Satellites, vibrations and surfaces are left out.", "The level's depth is from the crystal's own cell, and the screening part from two runs of the supercell with the same settings, with the hole and without. There the hole's atom is a species of its own, and the others may have softer PAW files.", "The reference was calculated at its measured structure.", "The remaining notes are on the crystal's structure and ground state.", "r²SCAN puts the magnetic metals Cr, Fe and Co too low in energy beside many of their compounds, so one that has been made can seem unstable, most of all where that element is among its competing phases.", "r²SCAN can give a metal moments that are too large, or that the real one lacks, and can choose the wrong order."], "structure": {"cell": {"a": 5.491, "b": 6.702, "c": 4.322}, "sites": [["Fe", "4c", 0.0196, 0.25, 0.1088], ["Fe", "8d", 0.1761, 0.0552, 0.6459], ["B", "4c", 0.386, 0.25, 0.9209]], "relaxed_in": "r²SCAN", "starting_structure": "a calculated one from the Materials Project"}, "values": {"binding_energy_from_the_fermi_level_eV": 187.43, "binding_energy_shift_eV": -0.47, "initial_state_part_eV": -0.08, "screening_part_eV": -0.39, "counted_from": "the Fermi level", "reference_counted_from": "the Fermi level"}, "ground_state": {"method": "r²SCAN", "program": "our DFT code", "energy_above_hull_meV_per_atom": 21, "magnetic_order": "ferromagnetic"}, "run_times": {"this_property": ["VASP, r²SCAN ground state with its core levels, 2 runs: 29 s (3 atoms, 8,379 k-points) and 17 min (16 atoms, 560 k-points, spin-polarised) on 16 vCPUs (AMD EPYC).", "VASP, r²SCAN ΔSCF core-level binding energy from a ground state and a core-hole run, 2 runs: 12 min (81 atoms, 48 k-points) and 44 min (64 atoms, 45 k-points, spin-polarised) on 16 vCPUs (AMD EPYC).", "Together these used 20 vCPU-hours.", "Its runs, timed or not, include those on its reference."]}}